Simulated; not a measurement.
{"formula": "Ti5WC6", "space_group": "C2/m", "property": "orbital make-up of the electronic states", "method": {"name": "r²SCAN, with Löwdin's projections of the states", "program": "our DFT code", "known_error": "In our tests on 61 crystals, our DFT code and VASP agreed within 0.05 eV on a centre and 1 point on a share nine times in ten, but another choice of orbitals often changes a share by 10 to 60% of itself, and typically moves a centre by 0.1 eV, or by 0.3 for an early metal's d and 0.7 for a metal's p."}, "notes": ["Our DFT code projects the states on free atoms' orbitals, made orthogonal by Löwdin's method, and our own script averages over energy, so counts and shares are approximate.", "A shell's centre is the mean energy of the middle 80% of its filled states, over all its element's atoms, and its marks are the means around their 10% and 90% points. Its count includes its share of the bonds, so a formally empty shell has one too.", "Energies are from the Fermi level, and states are counted down to −17 eV. A shell may have gaps between its marks, so its centre is a mean and needn't be a level. Weight in a distant band can pull a mark far out, and the centre too.", "Densities of states are of both spins, and are converged to about 5%, except beside narrow peaks and in dips. Those at the Fermi level are averaged over about 0.1 eV, so beside a steep edge they take in its tail.", "The rest of the states lies in shells that aren't named, such as most elements' outer s, or in no orbital, as between the atoms. Most metals' empty p shells aren't projected on, so their neighbours' counts and shares take in part of that weight.", "These states are calculated without spin–orbit coupling, which would split W 5d."], "values": {"filled_shells": {"Ti 3d": {"electrons_per_atom": 2.7, "centre_eV": null, "lower_mark_eV": null, "upper_mark_eV": -1.4}, "W 5d": {"electrons_per_atom": 4.5, "centre_eV": null, "lower_mark_eV": null, "upper_mark_eV": -1.8}, "C 2p": {"electrons_per_atom": 3.4, "centre_eV": -3.86, "lower_mark_eV": -5.8, "upper_mark_eV": -1.8}}, "states_at_the_fermi_level_per_eV_per_atom": 0.28, "mean_states_per_eV_per_atom_in_ranges_from_the_fermi_level": {"−1.5 to 0 eV": 0.17, "−0.3 to 0 eV": 0.25, "0 to 0.3 eV": 0.29, "0 to 1.5 eV": 0.38}, "shares_at_the_fermi_level_percent": {"Ti 3d": 53, "C 2p": 26, "W 5d": 18, "the rest": 3}, "states_at_the_fermi_level_per_eV_per_atom_of_its_element": {"Ti 3d": 0.36, "W 5d": 0.63, "C 2p": 0.15}}, "structure": {"cell": {"a": 5.297, "b": 9.177, "c": 5.298, "beta": 109.47}, "sites": [["Ti", "2a", 0, 0, 0], ["Ti", "4g", 0, 0.3316, 0], ["Ti", "4h", 0, 0.1665, 0.5], ["W", "2d", 0, 0.5, 0.5], ["C", "4i", 0.251, 0, 0.7491], ["C", "8j", 0.2491, 0.3339, 0.7487]], "relaxed_in": "r²SCAN", "starting_structure": "a calculated one from the Alexandria database"}, "ground_state": {"method": "r²SCAN", "program": "our DFT code", "energy_above_hull_meV_per_atom": 0, "magnetic_order": "none"}, "notes_on_the_results": {"notes": ["Part of Ti 3d lies far down, among the s bands, which pull its lower mark down to −8.9 eV, and can pull its centre too, which comes out at −3.71 eV, so neither is given as a value.", "Part of W 5d lies far down, among the s bands, which pull its lower mark down to −10.6 eV, and can pull its centre too, which comes out at −5.01 eV, so neither is given as a value.", "Within 1.5 eV of the Fermi level the density of states, per eV and atom and averaged over about 0.1 eV, is highest (0.59) at the upper end of that range. Within 1.5 eV of the Fermi level it is lowest (0.12) at −1.00 eV."]}, "run_times": {"this_property": ["Our DFT code, r²SCAN single point with density of states (12 atoms, 448 k-points, 2,925-point k-mesh for the density of states): 41 s on 16 vCPUs (AMD EPYC)."]}}